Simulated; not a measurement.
{"formula": "MgBe2N2", "space_group": "P-3m1", "property": "Seebeck coefficient against doping and temperature", "of": {"carriers": "electrons"}, "method": {"name": "Boltzmann equation at a constant relaxation time, on HSE06's bands with spin–orbit coupling, as our own script fitted them to its levels and r²SCAN's", "program": "The DFT code and BoltzTraP2 26.3.1", "known_error": "In our only tests with gaps over 1 eV in r²SCAN, on three oxides and TiCoSb, whose gaps reach 2.2 eV, it fell short of all 14 measured coefficients, typically by a third."}, "notes": ["BoltzTraP2 interpolated the bands from 329 k-points that symmetry leaves distinct, and misses further points near the edges by about 1 meV.", "Each mass is that of one parabolic band with as many electrons and the same conductivity or Seebeck coefficient.", "The values without an axis are for grains of all orientations side by side.", "While one sign of carrier conducts, the coefficient depends on how the relaxation time changes with energy, and not on its length. The second set of values has scattering in proportion to the density of states, which in doped crystals missed measurements by more, nearly always falling short, and sometimes had the wrong sign.", "The highest power factor is sought among the dopings of 10¹⁷ to 10²¹ per cm³ that give the coefficient the carriers' own sign, and leave the Fermi level within 0.5 eV of the gap.", "Doping only moves the Fermi level in the static crystal's bands, which is crude at 10²¹ per cm³. Phonon drag and polarons are left out, and whether the crystal can be so doped or so heated isn't calculated.", "The remaining notes are on the crystal's structure and ground state.", "The gap in r²SCAN is typically 20 to 30% too narrow, by our tests."], "values": {"net_doping_per_cm3": [1e+18, 1e+19, 1e+20, 1e+21], "seebeck_coefficient_microvolt_per_K": {"300 K": [-575, -378, -184, -44], "600 K": [-650, -452, -256, -85], "900 K": [-695, -497, -300, -118]}, "seebeck_coefficient_with_scattering_by_density_of_states_microvolt_per_K": {"300 K": [-548, -351, -164, -33], "600 K": [-625, -427, -232, -65], "900 K": [-668, -469, -273, -93]}, "seebeck_coefficient_by_axis_microvolt_per_K": {"a": {"300 K": [-574, -376, -183, -44], "600 K": [-649, -450, -254, -84], "900 K": [-693, -495, -298, -117]}, "c": {"300 K": [-581, -384, -192, -48], "600 K": [-660, -462, -265, -90], "900 K": [-704, -506, -308, -122]}}, "conductivity_over_relaxation_time_1e18_per_ohm_m_s": {"300 K": [0.048, 0.48, 4.8, 48], "600 K": [0.048, 0.48, 4.8, 48], "900 K": [0.048, 0.48, 4.8, 48]}, "conductivity_over_relaxation_time_by_axis_1e18_per_ohm_m_s": {"a": {"300 K": [0.062, 0.62, 6.1, 59], "600 K": [0.061, 0.61, 6.1, 59], "900 K": [0.06, 0.6, 6.0, 58]}, "c": {"300 K": [0.022, 0.22, 2.2, 26], "600 K": [0.023, 0.23, 2.4, 26], "900 K": [0.024, 0.24, 2.4, 26]}}, "fermi_level_above_the_conduction_band_bottom_eV": {"300 K": [-0.11, -0.05, 0.02, 0.21], "600 K": [-0.27, -0.15, -0.02, 0.2], "900 K": [-0.45, -0.27, -0.08, 0.19]}, "conductivity_mass_in_electron_masses": {"300 K": [0.58, 0.58, 0.58, 0.58], "600 K": [0.58, 0.58, 0.58, 0.59], "900 K": [0.59, 0.59, 0.59, 0.59]}, "seebeck_mass_in_electron_masses": {"300 K": [1.9, 1.9, 1.8, 1.5], "600 K": [1.7, 1.7, 1.7, 1.5], "900 K": [1.6, 1.6, 1.6, 1.5]}, "highest_power_factor_over_relaxation_time_1e10_W_per_m_K2_s": {"300 K": 17, "600 K": 41, "900 K": 68}, "doping_at_that_power_factor_per_cm3": {"300 K": 1e+20, "600 K": 4e+20, "900 K": 6e+20}, "seebeck_coefficient_at_that_power_factor_microvolt_per_K": {"300 K": -154, "600 K": -151, "900 K": -151}, "gap_of_these_bands_eV": 5.39}, "structure": {"cell": {"a": 2.939, "c": 5.06}, "sites": [["Mg", "1a", 0, 0, 0], ["Be", "2d", "1/3", "2/3", 0.3721], ["N", "2d", "1/3", "2/3", 0.7226]], "relaxed_in": "r²SCAN", "starting_structure": "a measured one from the Crystallography Open Database"}, "ground_state": {"method": "r²SCAN", "program": "dft", "energy_above_hull_meV_per_atom": 0, "magnetic_order": "none"}, "notes_on_the_results": {"notes": ["The bands are r²SCAN's, corrected by a fit to HSE06's own levels at 76 k-points. Near the edges the fit misses a point that is left out of it by about 1 meV, on average.", "The bands have a gap of 5.39 eV, against a gap of 4.77 eV in r²SCAN with spin–orbit coupling.", "Within 0.3 eV of their bottom, the conduction bands have minima at L (3 valleys). Valleys with a barrier of under 15 meV between them count as one."]}, "run_times": {"this_property": ["r²SCAN+SOC single point with band energies, 4 runs (5 atoms, 320 k-points): from 6 s (bands at 9 k-points) to 10 s (bands at 147 k-points) on 4 vCPUs, summing to 33 s.", "r²SCAN+SOC single point with band energies (5 atoms, 320 k-points, bands at 167 k-points): 9 s on 16 vCPUs (AMD EPYC).", "Gaussian-process model of a hybrid's correction to the bands, 3 runs: 1 to 2 s each on 4 vCPUs (AMD EPYC), summing to 4 s.", "HSE06+SOC single point with band energies, 2 runs (5 atoms, 196 k-points, light settings): 19 s (bands at 28 k-points) and 20 s (bands at 20 k-points) on 16 vCPUs (AMD EPYC).", "BoltzTraP2, band interpolation and Boltzmann transport (5 atoms, 4 bands, 329 irreducible k-points): 13 s on 4 vCPUs (AMD EPYC).", "BoltzTraP2, band interpolation and search for valleys (5 atoms, 4 bands, 329 irreducible k-points): 12 s on 4 vCPUs (AMD EPYC).", "Together these used 17 vCPU-minutes."]}}